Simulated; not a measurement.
{"material": "amorphous SiO₂/largely crystalline HfO₂ with an oxide layer of 75% Ce and 25% Al", "family": "dipole layers between amorphous silica and largely crystalline hafnia", "design": {"dopant": "Al", "codopant": "Ce", "share": 75}, "added_cations_1e14_per_cm2": {"Al": 1.81, "Ce": 5.44}, "method": "Learned potentials made this structure. NEP89 quenched the two films, and PET-MAD relaxed them, and then, with every mass set to 25 u, melted the middle of the stack at 5000 K, held it at 3200 K for 4.5 ps, cooled it to 1400 K in 9 ps and then to 100 K, and relaxed it. r²SCAN at 500 eV (PAW, Γ point, dipole correction) then relaxed it for up to 12 steps, towards 0.12 eV/Å. Atoms tagged 0 stayed where the potentials put them, and those tagged 2 moved as one body. The undoped stacks' and crystalline oxides' values were calculated beforehand in the DFT code, with the same PAW files. A threshold shift is the vacuum step of a blank, which is the same stack with a layer of HfO₂, less this stack's.", "check_against_measurements": "This method missed its check: for six elements, differences between mean shifts were 0.32 V off, where 0.25 was allowed and predicting no change gives 0.44. That supports a large change's direction, and not its size. The other quantities are unchecked. Measured with Al alone, in other stacks: +40 mV for each 10¹⁴/cm² (Suarez-Segovia et al., IEEE Electron Device Letters), and +0.12 V for 0.56 nm of its oxide (Zheng et al., IEEE Transactions on Electron Devices, 2022). No measured shift was compared for Ce.", "limits": "There is no silicon channel, gate metal or fixed charge, and the layer was put at the interface by hand. The potentials have no explicit long-range electrostatics. PET-MAD's energies favour large dipoles more than r²SCAN's do, so it probably exaggerates differences between layers. The slab's free faces can set its gap. The melt's height is fixed by an assumed volume for each oxide, which the added thickness mostly repeats.", "note": "This is one small glass. Its step scatters from glass to glass by 0.6 to 1.2 V, depending on the layer, so only the mean of many is a prediction. A state's shares are as the DFT code divides it among the atoms, and another division would give other shares.", "zero_of_the_shifts": "The blank only adds HfO₂ to HfO₂, which should shift nothing, yet its vacuum step lies 0.26 ± 0.05 V from that of the stack with no layer, for an unknown cause. So the zero of these shifts is unsure by about that much, and those from the blank were mostly more negative than the measured ones.", "threshold_shift_of_all_cells_V": {"mean": -0.369, "standard_error": 0.062, "cells": 121, "mean_from_the_stack_with_no_layer": -0.102}, "r2SCAN": {"vacuum_step_hafnia_less_silica_eV": -1.399, "slab_gap_eV": 1.258, "highest_filled_state_shares": {"Si": 0.0, "O": 0.95, "Hf": 0.04, "Al": 0.0, "Ce": 0.0}, "lowest_empty_state_shares": {"Si": 0.0, "O": 0.03, "Hf": 0.0, "Al": 0.0, "Ce": 0.97}, "threshold_shift_V": 0.026, "largest_force_left_eV_per_angstrom": 0.072, "dopants": {"Al": {"effective_coordination_number": 4.16, "oxygen_bond_angstrom": 1.811, "share_of_its_oxygens_on_Si": 0.38, "share_of_its_oxygens_on_Hf": 0.5}, "Ce": {"effective_coordination_number": 4.62, "oxygen_bond_angstrom": 2.178, "share_of_its_oxygens_on_Si": 0.59, "share_of_its_oxygens_on_Hf": 0.44}}, "Si_O_Si_bridges": 37, "oxygens_on_one_Si": 22, "O_O_bonds": 0}, "structure_from_the_learned_potentials": {"cell_angstrom": [10.5, 10.5, 29.0], "elements": "Si Si Si O Si O Si O O O O Si Si Si Si O O Si O Si Si O O Si O Si O O Si O O Si O Si O Si Si O Si Si Si O O O O O O O O Si O O O O Si O O O O O O O O O O O O O O O O O O Hf Hf O O O O O O O O O Hf O O O O O O O O Hf O O O Hf O Hf O O Hf O Hf Hf Hf O O O Hf O O Hf Hf O O Hf O O Hf Hf O O O Hf Hf O O Hf Hf O Hf O O O O Hf Hf O O Hf O O Al O O Ce Ce Ce O O O O O O Al O Ce O O O Ce O O O Ce", "tags": "10111100011101110101110110100110100001000111000001010100100100000101011121111211211122212221211122121122112222222211222211212111121121211212122111111111111111111111111", "positions_angstrom": [[5.998, 8.276, 14.703], [4.583, 10.281, 6.084], [5.799, 2.995, 12.906], [0.922, 0.797, 11.15], [1.623, 6.979, 11.053], [8.04, 4.062, 10.088], [7.96, 3.932, 8.47], [3.571, 0.845, 5.326], [2.392, 4.998, 7.588], [0.13, 3.179, 10.722], [5.764, 6.895, 9.636], [8.196, 5.336, 11.093], [2.43, 1.911, 5.843], [2.535, 0.907, 11.162], [4.5, 3.074, 10.411], [3.047, 0.46, 9.69], [4.439, 0.126, 7.687], [1.495, 0.774, 16.089], [9.932, 1.533, 7.343], [0.312, 4.261, 11.926], [10.054, 1.654, 10.993], [7.3, 7.261, 14.665], [4.771, 2.489, 8.865], [2.022, 6.352, 16.331], [4.339, 4.665, 10.46], [3.667, 1.329, 8.489], [2.768, 6.774, 9.845], [2.744, 3.464, 5.415], [8.448, 7.494, 6.641], [9.743, 9.041, 16.43], [3.092, 10.445, 12.324], [3.612, 7.319, 6.371], [1.287, 5.47, 11.521], [7.721, 10.218, 5.903], [0.664, 5.128, 5.722], [2.115, 6.365, 8.42], [6.062, 6.389, 8.11], [0.639, 3.576, 13.352], [2.249, 4.91, 5.964], [8.604, 1.15, 8.196], [9.87, 1.815, 5.739], [3.177, 2.436, 11.165], [0.385, 7.883, 10.467], [8.68, 6.55, 10.118], [9.361, 3.34, 5.401], [0.924, 1.578, 5.274], [7.606, 2.42, 8.011], [9.434, 7.773, 7.919], [8.337, 8.736, 5.601], [9.952, 7.132, 9.313], [4.711, 6.505, 7.25], [5.789, 2.699, 11.326], [7.852, 10.403, 7.515], [9.283, 1.675, 12.424], [9.651, 4.77, 6.145], [9.295, 4.494, 7.718], [0.564, 6.08, 8.802], [6.132, 10.405, 5.558], [3.072, 6.178, 5.315], [9.336, 4.935, 12.165], [4.128, 8.732, 5.785], [7.008, 7.414, 7.335], [8.808, 6.131, 5.811], [6.715, 4.896, 8.099], [2.352, 7.602, 7.381], [0.591, 5.54, 16.338], [8.712, 0.802, 5.159], [2.636, 7.58, 12.141], [2.51, 1.845, 7.47], [9.128, 1.068, 9.751], [5.438, 1.666, 16.197], [10.451, 1.404, 16.268], [8.607, 1.73, 23.767], [3.147, 6.986, 19.683], [8.278, 10.396, 19.752], [1.661, 0.093, 17.613], [10.35, 7.59, 13.505], [8.577, 3.481, 21.813], [6.198, 9.772, 14.175], [4.36, 3.562, 18.029], [0.922, 8.716, 23.841], [4.517, 6.92, 18.243], [7.272, 3.341, 13.517], [4.921, 7.551, 13.666], [4.731, 5.219, 22.297], [8.61, 8.723, 23.777], [8.574, 10.47, 21.821], [4.473, 5.161, 20.098], [5.851, 3.472, 22.001], [3.361, 1.723, 23.779], [8.58, 6.981, 21.811], [1.916, 8.79, 19.622], [0.607, 6.975, 22.012], [3.1, 3.502, 19.668], [4.513, 10.289, 18.229], [6.978, 3.5, 18.171], [3.362, 8.714, 23.767], [7.321, 6.972, 23.393], [1.962, 1.617, 19.818], [9.987, 5.227, 22.298], [7.318, 10.315, 17.761], [5.442, 8.441, 16.208], [7.315, 3.476, 23.393], [3.328, 6.952, 21.819], [8.297, 6.953, 19.666], [3.159, 10.43, 19.689], [9.987, 8.722, 22.31], [3.321, 10.476, 21.822], [3.322, 3.463, 21.813], [3.36, 5.21, 23.773], [9.988, 1.724, 22.305], [0.92, 1.725, 23.835], [0.918, 5.224, 23.831], [7.318, 10.474, 23.401], [5.755, 8.579, 18.188], [9.691, 5.223, 20.149], [0.599, 3.474, 22.015], [2.072, 10.47, 23.41], [6.172, 8.72, 23.825], [0.6, 10.472, 22.027], [8.3, 3.493, 19.727], [5.815, 5.226, 18.303], [6.166, 5.223, 23.822], [9.723, 8.753, 20.086], [8.608, 5.231, 23.764], [0.437, 5.168, 18.463], [6.824, 5.26, 14.398], [7.267, 1.634, 19.932], [5.875, 4.886, 16.093], [2.07, 6.966, 23.404], [0.325, 8.761, 18.306], [1.93, 5.299, 19.884], [4.73, 1.724, 22.303], [1.944, 7.595, 15.332], [6.168, 1.729, 23.826], [9.766, 1.819, 20.197], [4.434, 8.672, 20.177], [4.738, 8.718, 22.3], [0.432, 1.874, 18.525], [5.846, 10.473, 22.016], [1.658, 3.501, 18.182], [2.071, 3.47, 23.402], [5.853, 6.968, 22.002], [4.429, 1.751, 20.136], [6.298, 0.852, 14.859], [1.872, 6.959, 17.89], [9.667, 3.515, 18.22], [9.341, 2.784, 14.277], [9.691, 7.11, 15.146], [4.821, 6.418, 11.466], [5.017, 4.372, 13.421], [7.148, 8.711, 19.822], [9.717, 0.118, 18.332], [8.676, 4.866, 14.982], [6.929, 5.743, 12.032], [1.614, 10.284, 14.85], [8.885, 0.108, 16.619], [7.167, 5.25, 19.919], [2.878, 8.948, 13.824], [8.021, 1.046, 15.34], [7.048, 6.898, 18.014], [3.19, 5.313, 16.032], [4.053, 3.436, 15.632], [5.234, 1.78, 13.763], [9.794, 6.978, 18.249], [2.508, 2.017, 15.891], [5.79, 1.665, 18.269]]}, "structure_after_r2SCAN": {"cell_angstrom": [10.5, 10.5, 29.0], "elements": "Si Si Si O Si O Si O O O O Si Si Si Si O O Si O Si Si O O Si O Si O O Si O O Si O Si O Si Si O Si Si Si O O O O O O O O Si O O O O Si O O O O O O O O O O O O O O O O O O Hf Hf O O O O O O O O O Hf O O O O O O O O Hf O O O Hf O Hf O O Hf O Hf Hf Hf O O O Hf O O Hf Hf O O Hf O O Hf Hf O O O Hf Hf O O Hf Hf O Hf O O O O Hf Hf O O Hf O O Al O O Ce Ce Ce O O O O O O Al O Ce O O O Ce O O O Ce", "tags": "10111100011101110101110110100110100001000111000001010100100100000101011121111211211122212221211122121122112222222211222211212111121121211212122111111111111111111111111", "positions_angstrom": [[6.115, 8.308, 14.546], [4.583, 10.281, 6.084], [5.89, 3.047, 12.779], [0.965, 0.84, 11.192], [1.644, 7.064, 11.06], [8.088, 4.083, 10.08], [7.96, 3.932, 8.47], [3.571, 0.845, 5.326], [2.392, 4.998, 7.588], [0.223, 3.218, 10.659], [5.791, 6.894, 9.634], [8.256, 5.358, 11.072], [2.43, 1.911, 5.843], [2.575, 0.943, 11.167], [4.517, 3.108, 10.369], [3.042, 0.477, 9.693], [4.439, 0.126, 7.687], [1.561, 0.767, 15.895], [9.932, 1.533, 7.343], [0.393, 4.296, 11.868], [10.108, 1.707, 10.956], [7.425, 7.33, 14.548], [4.771, 2.489, 8.865], [2.05, 6.339, 16.092], [4.281, 4.686, 10.375], [3.667, 1.329, 8.489], [2.781, 6.799, 9.835], [2.744, 3.464, 5.415], [8.448, 7.494, 6.641], [9.809, 9.024, 16.185], [3.181, 10.487, 12.31], [3.612, 7.319, 6.371], [1.35, 5.537, 11.517], [7.721, 10.218, 5.903], [0.664, 5.128, 5.722], [2.115, 6.365, 8.42], [6.062, 6.389, 8.11], [0.737, 3.606, 13.29], [2.249, 4.91, 5.964], [8.604, 1.15, 8.196], [9.87, 1.815, 5.739], [3.25, 2.453, 11.196], [0.447, 7.965, 10.389], [8.732, 6.59, 10.132], [9.361, 3.34, 5.401], [0.924, 1.578, 5.274], [7.606, 2.42, 8.011], [9.434, 7.773, 7.919], [8.337, 8.736, 5.601], [9.987, 7.163, 9.303], [4.711, 6.505, 7.25], [5.884, 2.82, 11.194], [7.852, 10.403, 7.515], [9.318, 1.78, 12.373], [9.651, 4.77, 6.145], [9.295, 4.494, 7.718], [0.568, 6.074, 8.807], [6.132, 10.405, 5.558], [3.072, 6.178, 5.315], [9.406, 4.936, 12.131], [4.128, 8.732, 5.785], [7.008, 7.414, 7.335], [8.808, 6.131, 5.811], [6.715, 4.896, 8.099], [2.352, 7.602, 7.381], [0.634, 5.516, 16.107], [8.712, 0.802, 5.159], [2.714, 7.669, 12.101], [2.51, 1.845, 7.47], [9.168, 1.094, 9.744], [5.515, 1.716, 15.954], [10.537, 1.421, 16.059], [8.627, 1.728, 23.524], [3.167, 6.991, 19.441], [8.317, 10.387, 19.52], [1.728, 0.099, 17.416], [10.425, 7.593, 13.096], [8.596, 3.479, 21.569], [6.29, 9.799, 13.997], [4.393, 3.554, 17.787], [0.942, 8.714, 23.597], [4.543, 6.916, 18.01], [7.327, 3.378, 13.46], [5.072, 7.528, 13.509], [4.751, 5.216, 22.054], [8.63, 8.72, 23.533], [8.594, 10.467, 21.577], [4.496, 5.154, 19.858], [5.871, 3.47, 21.757], [3.381, 1.721, 23.536], [8.6, 6.978, 21.568], [1.948, 8.785, 19.395], [0.626, 6.972, 21.768], [3.135, 3.5, 19.425], [4.547, 10.297, 17.99], [7.014, 3.502, 17.942], [3.382, 8.711, 23.524], [7.34, 6.969, 23.15], [1.99, 1.614, 19.602], [10.007, 5.224, 22.055], [7.356, 10.285, 17.527], [5.41, 8.472, 15.984], [7.335, 3.474, 23.15], [3.348, 6.95, 21.576], [8.328, 6.952, 19.431], [3.184, 10.434, 19.447], [10.007, 8.719, 22.067], [3.341, 10.473, 21.579], [3.342, 3.46, 21.57], [3.38, 5.207, 23.53], [10.007, 1.722, 22.062], [0.94, 1.722, 23.592], [0.937, 5.222, 23.588], [7.338, 10.471, 23.158], [5.77, 8.577, 18.001], [9.717, 5.208, 19.902], [0.619, 3.472, 21.771], [2.092, 10.468, 23.167], [6.191, 8.717, 23.581], [0.62, 10.469, 21.784], [8.332, 3.492, 19.486], [5.849, 5.231, 18.09], [6.186, 5.22, 23.579], [9.754, 8.757, 19.85], [8.627, 5.228, 23.52], [0.459, 5.151, 18.218], [6.91, 5.33, 14.266], [7.308, 1.624, 19.691], [5.921, 4.919, 15.916], [2.09, 6.964, 23.16], [0.362, 8.735, 18.083], [1.955, 5.315, 19.616], [4.75, 1.721, 22.06], [1.92, 7.54, 15.038], [6.188, 1.727, 23.583], [9.795, 1.812, 19.955], [4.468, 8.674, 19.921], [4.758, 8.715, 22.057], [0.471, 1.869, 18.308], [5.866, 10.471, 21.773], [1.697, 3.488, 17.952], [2.091, 3.468, 23.158], [5.872, 6.966, 21.759], [4.455, 1.751, 19.889], [6.401, 0.898, 14.65], [1.912, 7.002, 17.619], [9.7, 3.498, 17.965], [9.428, 2.858, 14.238], [9.857, 7.161, 14.79], [4.812, 6.404, 11.413], [5.063, 4.398, 13.283], [7.171, 8.718, 19.606], [9.76, 0.109, 18.09], [8.745, 4.948, 14.853], [6.987, 5.769, 12.002], [1.661, 10.211, 14.709], [8.912, 0.057, 16.421], [7.198, 5.254, 19.693], [3.099, 8.99, 13.794], [8.105, 1.061, 15.173], [7.071, 6.914, 17.795], [3.252, 5.347, 15.803], [4.117, 3.449, 15.429], [5.323, 1.771, 13.533], [9.84, 6.971, 18.03], [2.601, 1.969, 15.657], [5.831, 1.658, 18.054]]}, "run_times": ["melt and quench of 2 cells with the learned potential PET-MAD, 64 runs (167 atoms): 2,063 to 5,557 s each on 4 vCPUs (AMD EPYC, Intel Xeon).", "r²SCAN relaxation, 128 runs (167 atoms): 404 to 10,695 s each on 16 vCPUs (AMD EPYC, Intel Xeon).", "HSE06 single point, 3 runs (167 atoms): 471 to 1,102 s each on 16 vCPUs (AMD EPYC, Intel Xeon)."]}